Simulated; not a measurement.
{"film": "amorphous In–Ga–Zn oxide (In:Ga:Zn = 4:2:3)", "defect": "an oxygen vacancy", "method": "Plane-wave PAW DFT in VASP 6.6.1, with the potentials In_d, Ga_d_GW, Zn, O and H, at 450 eV, in a periodic amorphous cell of about 72 metal atoms, made self-consistent at the one k-point (¼, ¼, ¼). Each run begins with a rough one in PBEsol, which in a charged cell gives a BRMIX warning, as it starts from neutral atoms. Every run is a single point at a structure that r²SCAN relaxed in our DFT code, in a cell that a learned potential had quenched. A defect's structure is a minimum from a search about one site. It needn't be the lowest there, nor its charge the stable one. The cell has one defect for about 100 O, and a uniform background cancels any charge. Its O are matched to the perfect film's by the least movement, which also names any vacant site, and a distance from the defect is from the nearest of that site and its H. The O K edge is the absorption of X-rays by one O's 1s electron, in the dipole approximation, as the mean of three polarisations. The cell is made self-consistent, without spin, with a whole 1s electron or half of one taken from that O and from the cell, in the meta-GGA r²SCAN or LAK. With that density held, the empty levels are found at four special k-points. A line's energy is its level, plus the cost in total energy of the whole hole in the same functional, plus one constant for each method, which puts crystalline ZnO's highest peak at 537.6 eV, the median of seven published spectra, which span 1.1 eV. Lines are Gaussians, 1 eV wide at half height, and there are no vibrations or excitations of a second electron. Everything is for 528 to 548 eV. The edge is where the cross-section first reaches 0.25 Mb, the mean energy is weighted by it, and a peak is a maximum that stands out by 3% of the highest. An initial-state shift is the depth of r²SCAN's 1s level with no hole, less the mean in the perfect cell. For that, the levels of the half of the atoms that lie furthest from the defect are aligned with the perfect cell's. The O is the hydroxyl's, or at a vacancy the one within 4 Å whose level the vacancy changes most, up or down. It's compared with the O at the same site of the perfect film. A film's spectrum would be the mean over all its O. In, Ga and Zn count as bonded to O within 2.65, 2.35 and 2.5 Å, and to H within 2.45, 2.2 and 2.25, and H to O within 1.3.", "film's_making": "The film is modelled by 6 cubic, periodic and stoichiometric cells of 168 atoms, with no surface and no hydrogen of their own. A learned potential cooled each from a melt, at 10 K/ps from 1,900 to 700 K, at no pressure. 2 more of this film's cells were dropped for beginning to crystallise. r²SCAN relaxed the cells to zero pressure, though a cube keeps a shear stress of about 1 GPa, and aged them: it put a vacancy (neutral, and +2) or a proton at each O, or a hydride beside each metal atom, relaxed, undid that and relaxed again, and kept any form that was over 0.04 eV lower with no O–O or metal–metal bond. A wider search can still find lower ones. A sputtered or ALD film isn't made so, and its structure may differ.", "known_errors": "At three sites in r²SCAN with a whole hole, a 3×3×3 mesh in place of the four k-points changed the cross-section by 1% on average, and moved the edge and peaks by at most 0.1 eV, though a faint peak can come or go. No larger cell was tried, and no second code has repeated a spectrum.", "lab_check": "Six measured peaks of crystalline β-Ga₂O₃, In₂O₃ and Mg(OH)₂ were compared with our nearest ones. On the scale that we had fixed beforehand, from the highest peaks of ZnO and MgO, r²SCAN's with a whole hole were 1.0 eV off on average, or 30% of the peaks' spacing, which misses our bar of 15%. That matched different peaks of MgO, so after seeing the spectra we set the scale here on ZnO alone. On it the miss is 0.5 eV (15%) with a whole hole in either functional, which is no fresh test. Half a hole does as well on the oxides, but gives no separate first peak in the hydroxide. The heights weren't checked, and we found no measured spectrum of a film like these or of a defect.", "series": "O K edges: oxygen vacancies in amorphous In–Ga–Zn oxide (In:Ga:Zn = 4:2:3)", "cell": {"name": "cell 3, site 123", "atoms_with_no_defect": "In32 Ga16 Zn24 O96", "side_Å": 13.0, "film's_density_g/cm³": 6.04}, "charge": "0", "metals_about_the_vacant_site_in_the_perfect_film": "In2Zn2", "atoms_within_4_Å_of_the_defect_or_described_below,_by_their_numbers_in_this_cell,_xyz_in_Å": "the vacant site: 0.00 0.00 0.00; In 1: 0.73 1.92 -0.11; Zn 63: 1.71 -1.13 0.63; O 101: 2.06 0.67 0.91; O 86: -1.43 1.99 0.26; O 128: 0.21 1.49 -2.11; Zn 49: -2.56 0.36 0.27; O 118: -2.34 -1.00 -1.22; O 74: 2.34 -1.27 -1.27; O 109: 0.15 -2.90 -0.94; In 22: -1.33 0.07 -2.96; O 72: 0.20 0.12 3.37; In 27: 2.23 0.53 -2.58; O 104: 1.50 -2.71 1.56; O 90: -2.83 -0.30 2.05; Zn 56: -1.72 -2.88 -1.23; O 127: 0.60 -0.74 -3.55; O 149: 2.86 2.03 -1.18; O 82: 0.55 3.49 1.20; Zn 71: -2.31 -2.10 2.13; In 29: 1.11 -2.60 -2.71", "about_this_form": ["In r²SCAN this form's highest filled level lies over the conduction edge or within 0.3 eV of it, so in a larger cell the band may take its electrons.", "The film doesn't go back once this defect is undone, so its changes include a lasting rearrangement."], "O": "atom 118", "is": "the most changed O within 4 Å", "neighbours_(and_how_many_O_each_metal_has)": "Zn at 1.98 Å (4 O), Zn at 2.03 Å (4 O), In at 2.15 Å (5 O), In at 2.28 Å (4 O)", "from_the_defect_Å": 2.82, "in_the_perfect_film": "Zn at 1.89 Å (4 O), In at 2.04 Å (5 O), In at 2.05 Å (5 O)", "moved_from_there_Å": 0.45, "initial-state_shift_in_r²SCAN_eV": 0.45, "of_which_the_change_from_the_perfect_film_eV": 0.89, "absorption_in_the_perfect_film": {"cross-section_in_Mb_at_every_0.5_eV_from_528_eV": {"r²SCAN, whole hole": "0.00 0.00 0.00 0.00 0.01 0.06 0.17 0.29 0.43 0.62 0.75 0.77 0.66 0.64 0.79 0.84 0.71 0.65 0.65 0.68 0.70 0.71 0.67 0.65 0.66 0.60 0.50 0.40 0.33 0.29 0.29 0.32 0.37 0.37 0.34 0.31 0.32 0.35 0.35 0.36 0.34", "r²SCAN, half a hole": "0.00 0.00 0.00 0.01 0.05 0.12 0.19 0.27 0.40 0.58 0.76 0.75 0.68 0.74 0.85 0.88 0.84 0.77 0.71 0.75 0.87 0.89 0.83 0.84 0.86 0.79 0.65 0.52 0.41 0.36 0.37 0.42 0.44 0.41 0.37 0.37 0.39 0.39 0.40 0.38 0.36", "LAK, whole hole": "0.00 0.00 0.00 0.00 0.01 0.08 0.20 0.31 0.46 0.63 0.73 0.76 0.69 0.69 0.82 0.80 0.66 0.61 0.64 0.68 0.68 0.65 0.62 0.62 0.62 0.57 0.48 0.39 0.32 0.29 0.30 0.32 0.35 0.36 0.32 0.29 0.30 0.33 0.35 0.35 0.33"}, "peaks_in_eV_(and_Mb)": {"r²SCAN, whole hole": "533.3 (0.78), 535.3 (0.85), 538.3 (0.71), 544.2 (0.38)", "r²SCAN, half a hole": "533.2 (0.78), 535.4 (0.88), 538.3 (0.90), 539.9 (0.87), 543.9 (0.44), 546.9 (0.40)", "LAK, whole hole": "533.4 (0.76), 535.2 (0.84), 537.6 (0.69), 544.3 (0.36)"}, "edge_eV": {"r²SCAN, whole hole": 531.31, "r²SCAN, half a hole": 531.38, "LAK, whole hole": 531.23}, "mean_energy_eV": {"r²SCAN, whole hole": 538.4, "r²SCAN, half a hole": 538.6, "LAK, whole hole": 538.31}}, "absorption_with_the_defect": {"cross-section_in_Mb_at_every_0.5_eV_from_528_eV": {"r²SCAN, whole hole": "0.00 0.00 0.00 0.00 0.02 0.11 0.25 0.37 0.53 0.62 0.71 0.85 0.83 0.82 0.95 0.91 0.68 0.56 0.62 0.70 0.75 0.75 0.70 0.58 0.47 0.39 0.33 0.29 0.26 0.25 0.26 0.29 0.33 0.35 0.37 0.37 0.38 0.40 0.41 0.43 0.49", "r²SCAN, half a hole": "0.00 0.00 0.00 0.02 0.12 0.24 0.32 0.45 0.53 0.60 0.75 0.83 0.83 1.05 1.21 1.01 0.77 0.72 0.78 0.87 0.92 0.92 0.85 0.74 0.62 0.51 0.42 0.36 0.32 0.31 0.32 0.35 0.38 0.40 0.41 0.42 0.44 0.43 0.44 0.50 0.54", "LAK, whole hole": "0.00 0.00 0.00 0.00 0.03 0.14 0.27 0.40 0.56 0.63 0.72 0.81 0.80 0.83 0.95 0.84 0.62 0.54 0.61 0.68 0.73 0.72 0.65 0.53 0.42 0.35 0.31 0.28 0.26 0.25 0.26 0.29 0.33 0.34 0.35 0.36 0.38 0.40 0.40 0.43 0.48"}, "peaks_in_eV_(and_Mb)": {"r²SCAN, whole hole": "533.7 (0.86), 535.2 (0.97), 538.3 (0.76)", "r²SCAN, half a hole": "534.9 (1.21), 538.2 (0.93)", "LAK, whole hole": "535.0 (0.95), 538.1 (0.74)"}, "edge_eV": {"r²SCAN, whole hole": 530.99, "r²SCAN, half a hole": 530.58, "LAK, whole hole": 530.93}, "mean_energy_eV": {"r²SCAN, whole hole": 538.2, "r²SCAN, half a hole": 538.2, "LAK, whole hole": 538.14}}, "change_from_the_perfect_film_eV": {"edge": {"r²SCAN, whole hole": -0.32, "r²SCAN, half a hole": -0.8, "LAK, whole hole": -0.3}, "mean energy": {"r²SCAN, whole hole": -0.2, "r²SCAN, half a hole": -0.4, "LAK, whole hole": -0.16}}, "run_times": ["r²SCAN ground state, with core levels and field gradients, in VASP, 2 runs (167 to 168 atoms): 706 to 765 s each on 16 vCPUs (AMD EPYC).", "r²SCAN single point with a core hole, and its absorption at that density, in VASP, 2 runs (167 to 168 atoms): 1,994 to 2,818 s each on 16 vCPUs (Intel Xeon).", "r²SCAN single point with half a core hole, and its absorption at that density, in VASP, 2 runs (167 to 168 atoms): 2,564 to 2,580 s each on 16 vCPUs (AMD EPYC).", "LAK single point with a core hole, and its absorption at that density, in VASP, 2 runs (167 to 168 atoms): 2,214 to 2,536 s each on 16 vCPUs (AMD EPYC, Intel Xeon).", "LAK ground state, with core levels and field gradients, in VASP, 2 runs (167 to 168 atoms): 502 to 963 s each on 16 vCPUs (AMD EPYC, Intel Xeon)."]}